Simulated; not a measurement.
{"formula": "V6Ga5", "space_group": "P6_3/mmc", "property": "barrier to an atom's migration", "of": {"atom": "V", "mechanism": "vacancy", "path": "the easiest"}, "method": {"name": "r²SCAN in a supercell, on paths from nudged elastic bands in the learned potential PET-OMat", "program": "The DFT code, with UPET 0.3.1 and ASE 3.30 for the paths", "known_error": "For vacancies in eight pure metals in our tests, plain r²SCAN missed measured barriers by 0.12 eV on average."}, "notes": ["The barrier is the least energy, above the lowest form of one isolated vacancy, at which the hops that were found join into an endless path. The energy to make the vacancy, its binding to other defects, and zero-point motion are left out.", "The supercell has 66 atoms and repeats every 9.9 Å, with the crystal's lattice held. The vacancy is neutral, since the crystal is a metal.", "The potential's own figures come from structures that the learned potential PET-OMat relaxed and DFT didn't. The potential was trained on PBE.", "Only hops between V's own sites were tried, though in an alloy a path through another element's may be lower.", "For such a defect a potential can be much farther from DFT than for a simple ion in a salt. PET-OMat takes no spins as input, and learned mostly from parallel ones.", "An element's sites are numbered in the order in which the structure lists them.", "The search follows a limited number of forms and hops, and can miss a lower path.", "Fixed settings of the search for hops, unless a run says otherwise: BFGS relaxes the defect's forms to 0.015 eV/Å or for 150 steps, whichever comes first. Each hop is first relaxed halfway along, in up to 5 of the roomiest ways past the atoms in between. Only hops that may bear on a barrier, and a few more, get a band, by one of those ways. Another way gets one only if its middle lies below that band's top, so a lower way can be missed. A band starts with 5 to 9 images between its ends, and has springs of 1 eV/Å² and the improved tangent. FIRE moves it to 0.3 eV/Å or for 25 steps, and then, with its top image climbing and looser limits for the others, to 0.04 eV/Å or for 80 steps. A band that passes a resting place is split there. A top image that hasn't settled is then moved on its own, by BFGS. A hop is given up if its ends relax to other places, if over 0.12 eV/Å is left on its top image, or if an atom jumps over 2.2 Å between images. In a larger cell BFGS relaxes each form and saddle to 0.01 eV/Å or for 110 steps, with a saddle kept from moving along its unstable mode, or along its band if none is found. It counts as lost there if its fastest atom's distance to one of its 4 nearest neighbours changes by over 0.3 Å. Any band still running 120 minutes into the search is stopped, and so is any relaxation at 180 minutes.", "Fixed settings of the denser bands in PET-OMat: up to 12 hops that still have no saddle, and may decide the easiest path or the barrier that was asked for, get such bands from two starts, and keep the lower. Those have 7 to 35 images between their ends, whatever number the run has set, and springs of 5 eV/Å². FIRE moves them whole for up to 250 steps, and only then do their top images climb, by BFGS. They are given up 220 minutes into the search, and in this potential the search's other two limits on time are 180 minutes longer than usual.", "Fixed settings of DFT's correction of a hop: it takes up to 10 quasi-Newton steps, which start from the potential's force constants and move no atom over 0.2 Å. They end once the next is predicted to change the energy by under 0.02 eV, or 0.06 after the last that is allowed, and that change is added. A saddle whose first forces reach 0.15 eV/Å (rms) is also tested by a step off it, if any step is left.", "The remaining notes are on the crystal's structure and ground state.", "r²SCAN can give a metal moments that are too large, or that the real one lacks, and can choose the wrong order."], "caution": "Some of these results are doubtful; see the notes after them.", "values": {"barrier_eV": 1.25, "path_crosses_the_crystal": "along c", "hops_calculated_in_DFT": [{"between": "V1 and V1", "length_Å": 2.55, "direction": "along c", "saddle_above_the_lowest_form_eV": 1.25}, {"between": "V2 and V1", "length_Å": 2.82, "saddle_above_the_lowest_form_eV": 1.55}], "energy_above_the_lowest_form_eV": {"V2": 0.0, "V1": 0.05}, "neighbours_of_the_moving_atom": {"at_the_limiting_saddle": "3 Ga at 2.51 Å and 2 V at 2.67 Å", "nearest_other_atom_there": "Ga at 3.20 Å", "nearest_Ga_there_had_they_not_moved": "2.26 to 2.37 Å", "nearest_Ga_when_it_is_on_its_lattice_site": "6 at 2.56 to 2.75 Å"}, "by_the_learned_potential_alone": {"barrier_without_size_correction_eV": 1.79, "energies_along_the_limiting_hop_without_size_correction_eV": [0.41, 0.67, 1.36, 1.79, 1.31, 0.63, 0.41], "limiting_hop_bows_by_Å": 0.0}}, "structure": {"cell": {"a": 8.443, "c": 5.105}, "sites": [["V", "6g", 0.5, 0, 0], ["V", "6h", 0.1565, 0.313, 0.25], ["Ga", "2a", 0, 0, 0], ["Ga", "2c", "1/3", "2/3", 0.25], ["Ga", "6h", 0.7964, 0.5928, 0.25]], "relaxed_in": "r²SCAN", "starting_structure": "a calculated one from the Materials Project"}, "ground_state": {"method": "r²SCAN", "program": "dft", "energy_above_hull_meV_per_atom": 32, "magnetic_order": "ferrimagnetic", "kind_of_order_is_decided_in_this_method": false}, "notes_on_the_results": {"notes": ["As the potential relaxes it in this supercell, without DFT, the vacancy is lowest at V2. It is 0.41 eV higher at V1.", "The barrier isn't corrected for the strain between the defect and its periodic copies, which is often worth 0.1 eV. The potential's correction, from a cell of 264 atoms (15.3 Å), wasn't applied, since the potential misses r²SCAN's energy for a form or saddle here by over 0.2 eV. The potential's own barrier is about the same in both cells, at 1.79 and 1.77 eV.", "The supercell's net moment is 3.9 μB with the vacancy at rest, and 1.6 at the saddle, where the moving V has 1.9. Each was started from one pattern of spins, and other states of the spins or orbitals, which weren't searched, could shift the barrier. Hops that differ only in the spins of their two sites count as one, so another of them may be lower.", "On the potential's vacancy and saddle, r²SCAN found forces of 0.13 eV/Å (rms). Relaxing them in r²SCAN moved atoms by up to 0.08 Å. That took 1 step for the vacancy and 2 steps for the saddle.", "Of 4 candidate hops, the potential has a finished band for 2. Those with no finished band include one from V2 to V2, of 3.96 Å along a, whose roughly relaxed middle lies at 3.12 eV.", "Joining hops into one network in all three directions takes 1.62 eV with a size correction, by a calculation that rests partly on structures which only the potential relaxed.", "In the supercell the potential has 1.79 eV for the saddle that limits its own easiest path, and on the same structures, with no atom moved, a second potential, MACE-MPA-0, has 1.81 eV.", "The remaining notes are on the crystal's structure and ground state.", "The magnetic order is undecided, since the lowest states are too close to rank with confidence.", "In its magnetic order, a distortion shifts atoms by up to 0.01 Å, which is averaged out in the structure that is given."]}, "run_times": {"this_property": ["The learned potential PET-OMat, relaxations and nudged elastic bands for a vacancy's hops, then single points of the smaller cell in MACE-MPA-0 (65 atoms, at least 2 paths, minima and saddles relaxed again with 263 atoms): 2.4 min on 16 vCPUs (AMD EPYC).", "The learned potential PET-OMat, finite-difference Hessian to precondition DFT's steps, 4 runs (65 atoms): 33 to 35 s each on 4 vCPUs (AMD EPYC), summing to 2.3 min.", "r²SCAN single point, 11 runs (65 atoms, 80 k-points, spin-polarised): 4.8 to 30 min each on 16 vCPUs, summing to 2.1 h.", "Together these used 35 vCPU-hours."]}}